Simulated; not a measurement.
{"property": "binding energies and charge levels of a defect pair", "host": "germanium", "formula": "Ge", "space_group": "Fd-3m", "defect": "S on a site of Ge next to Sn on a site of Ge", "symbol": "S_Ge–Sn_Ge", "method": "The defects' values and the gaps are calculated by DFT, and not measured. The main ones are the hybrid HSE06's, with r²SCAN's beside them where those were obtained. The program is the DFT code, a plane-wave PAW code, at 420 eV, with one mean-value k-point in each supercell. In every functional the cell is held at r²SCAN's lattice, and the host's sites and the distances between them are r²SCAN's. At each charge r²SCAN relaxed many starts in the small cell (sites, bonds made or broken, spins and random moves), and the best of those in the main cell. HSE06 then relaxed the best few at the charges that might be stable, with further starts where a carrier might settle on one atom. In the main cell the lowest states' energies add r²SCAN's change from that k-point to a 2×2×2 mesh. Charged cells have Kumagai and Oba's correction (Phys. Rev. B 89, 195205), by our own code, with the static permittivity. Band edges are the perfect crystal's in the same functional, a hybrid's from a coarse mesh plus r²SCAN's change to a fine one, and they aren't shifted to the measured gap. As a check of the size, r²SCAN's lowest structures were relaxed again in the large cell. There is no spin–orbit coupling, dispersion term or vibrational energy. Each run's spin is collinear and fixed. Open shells with no net spin were tried only on dangling bonds in a covalent crystal, or where some moments had turned over by themselves. Holes on separate anions were mostly tried only with parallel spins, so their net spin is undecided.", "known_error": "Against 60 measured levels of pairs, most of them in Si and none a deep one in an oxide, this method's HSE06 missed by 0.09 eV on average and by at most 0.42, so close levels or spins may be in the wrong order, and 14 of the 60 came out metastable or at or beyond a band's edge. Against 18 measured binding energies HSE06 missed by 0.21 eV on average and by at most 0.74, nearly always binding too strongly. Other functionals' values weren't checked against measurements. Levels in wide-gap oxides and nitrides are probably less sure, since they move with the share of exact exchange. The large cell moved about 95% of r²SCAN's levels and bindings by 0.09 eV or less, though it tends to move a layered host's further. Searching 61 defects again, with three times the random moves, found a lower state in HSE06 for 5 of them, by 0.2 to 0.5 eV, and at 7 of 183 stable charges.", "definitions": "The two parts are nearest neighbours of their kinds of site, and an interstitial lies beside its partner or on an atom beside it. A binding energy is the separate parts' energy less the pair's, so it's positive where they attract. At a fixed charge the parts share it in the cheapest way that their counted states allow, which may leave a hole (h⁺) or an electron (e⁻) to the crystal. At a given Fermi level each has its own stable charge, and electrons come and go at that level. A neutral defect is the lowest of its neutral state and its charged ones with their carriers given to the crystal, at the band's edge or self-trapped. Each charge has the lowest sites, shape and spin that were found for it, so a level may join states on unlike sites. Levels are thermodynamic. Stable charges, structures and unlabelled values are HSE06's. A level at or just beyond an edge is of a localised state, and may lie inside the real gap, above all where HSE06's is too narrow. Another functional's values are for the same charges, from its own valence band, and may lie outside its own gap. They're left out where no such state was obtained in it, or its lowest isn't counted. A state isn't counted if a carrier has over 30% of its weight spread on the far half of the atoms, so shallow, hydrogen-like levels are missing, and such a donor or acceptor shows as charged across the gap. Nor is one in which the host breaks down at an extreme charge, by joining its anions with more holes than the parts bring or by further atoms leaving their sites, though most that have a milder charge's shape do count, as do most pairs with v_O at +2. Such states weren't searched in full. A state's energy is its cell's less the perfect cell's, with its electrons exchanged at the valence band's top and no reservoir for its atoms. Its nearest atoms are in Å from its middle. An atom's moment is the spin in its share of the cell, which can be a neighbour's dangling bond's. A small v is a vacancy.", "notes_with_values_in_HSE06_unless_they_name_another_method": [], "band_gap_eV": {"HSE06": 0.75, "r2SCAN": 0.35}, "binding_energies": {"at_fixed_charge": [{"reaction": "S_Ge(+2) + Sn_Ge(0) → S_Ge–Sn_Ge(+2)", "binding_eV": {"HSE06": 0.31, "r2SCAN": 0.31, "r2SCAN_in_the_large_cell": 0.31}}, {"reaction": "S_Ge(+1) + Sn_Ge(0) → S_Ge–Sn_Ge(+1)", "binding_eV": {"HSE06": 0.27, "r2SCAN": 0.27, "r2SCAN_in_the_large_cell": 0.26}}, {"reaction": "S_Ge(0) + Sn_Ge(0) → S_Ge–Sn_Ge(0)", "binding_eV": {"HSE06": 0.24}}], "by_fermi_level_in_HSE06": [{"fermi_level": "the valence band's top", "reaction": "S_Ge(+2) + Sn_Ge(0) → S_Ge–Sn_Ge(+2)", "binding_eV": {"HSE06": 0.31}}, {"fermi_level": "mid-gap", "reaction": "S_Ge(+1) + Sn_Ge(0) → S_Ge–Sn_Ge(+1)", "binding_eV": {"HSE06": 0.27}}, {"fermi_level": "the conduction band's bottom", "reaction": "S_Ge(0) + Sn_Ge(0) → S_Ge–Sn_Ge(0)", "binding_eV": {"HSE06": 0.24}}], "between_neutral_defects_in_HSE06": {"binding_eV": {"HSE06": 0.24}, "with_their_carriers_in_the_crystal": []}, "further_apart_in_r2SCAN": {"charge": 2, "about": "Some pairings beyond nearest neighbours, on the nearest pair's kinds of site, each relaxed once at its spin, with no search. A negative energy means that it's bound more strongly.", "pairings": [{"sites_apart_Å": 4.01, "energy_above_the_nearest_pair_eV": {"r2SCAN": 0.3}}, {"sites_apart_Å": 4.71, "energy_above_the_nearest_pair_eV": {"r2SCAN": 0.33}}, {"sites_apart_Å": 5.68, "energy_above_the_nearest_pair_eV": {"r2SCAN": 0.32}}]}}, "stable_charges_in_HSE06": [2, 1, 0], "charge_transition_levels": [{"transition": "(+2/+1)", "above_valence_band_eV": {"HSE06": 0.33, "r2SCAN": 0.08, "r2SCAN_in_the_large_cell": 0.15}, "below_conduction_band_in_HSE06_eV": 0.42}, {"transition": "(+1/0)", "above_valence_band_eV": {"HSE06": 0.48}, "below_conduction_band_in_HSE06_eV": 0.27}], "parts_alone": {"S_Ge": {"stable_charges_in_HSE06": [2, 1, 0], "charge_transition_levels": [{"transition": "(+2/+1)", "above_valence_band_eV": {"HSE06": 0.29, "r2SCAN": 0.04, "r2SCAN_in_the_large_cell": 0.1}, "below_conduction_band_in_HSE06_eV": 0.46}, {"transition": "(+1/0)", "above_valence_band_eV": {"HSE06": 0.45, "r2SCAN": 0.27, "r2SCAN_in_the_large_cell": 0.4}, "below_conduction_band_in_HSE06_eV": 0.3}]}, "Sn_Ge": {"stable_charges_in_HSE06": [0], "charge_transition_levels": []}}, "states": [{"method": "HSE06, with r²SCAN's change to the finer mesh in its energy", "charge": 2, "stable_for_fermi_levels_eV": [0.0, 0.33], "net_spin_μB": 0, "structure": "One S lies on a 4-fold site of Ge, with 3 Ge at 2.50 to 2.51 Å and 1 Sn at 2.66 Å. One Sn lies on a 4-fold site of Ge, with 3 Ge at 2.60 Å and 1 S at 2.66 Å. Those two atoms are 2.66 Å apart.", "energy_eV": {"HSE06": 1661.759}, "of_which_Kumagai_Oba_correction_eV": 0.297, "nearest_atoms": ["S -0.77 -0.77 -0.76", "Sn 0.77 0.77 0.76", "Ge -2.16 -2.17 0.77", "Ge -2.16 0.77 -2.17", "Ge 0.77 -2.16 -2.17", "Ge 2.23 -0.81 2.22", "Ge -0.81 2.23 2.22", "Ge 2.23 2.23 -0.82"]}, {"method": "HSE06, with r²SCAN's change to the finer mesh in its energy", "charge": 1, "stable_for_fermi_levels_eV": [0.33, 0.48], "net_spin_μB": 1, "structure": "One S lies on a 4-fold site of Ge, with 3 Ge at 2.51 to 2.53 Å and 1 Sn at 2.62 Å. One Sn lies on a 4-fold site of Ge, with 3 Ge at 2.60 Å and 1 S at 2.62 Å. Those two atoms are 2.62 Å apart. Its largest moments, in μB, are 0.14 on Ge, 0.13 on Ge and 0.13 on Ge.", "energy_eV": {"HSE06": 1662.088}, "of_which_Kumagai_Oba_correction_eV": 0.086, "nearest_atoms": ["S 0.76 0.76 -0.76", "Sn -0.76 -0.76 0.76", "Ge -0.82 2.14 -2.14", "Ge 2.14 -0.82 -2.14", "Ge 2.15 2.15 0.83", "Ge -2.23 -2.23 -0.79", "Ge 0.79 -2.23 2.24", "Ge -2.23 0.79 2.24"]}, {"method": "HSE06, with r²SCAN's change to the finer mesh in its energy", "charge": 0, "stable_for_fermi_levels_eV": [0.48, 0.75], "net_spin_μB": 0, "structure": "One S lies between the sites, with 2 Ge at 2.36 Å and 1 Sn at 2.54 Å. One Sn lies on a 4-fold site of Ge, with 1 S at 2.54 Å and 3 Ge at 2.59 to 2.60 Å. A 4-fold site of Ge is empty, 1.10 Å from the S and 2.50 Å from the Sn. Those two atoms are 2.54 Å apart.", "energy_eV": {"HSE06": 1662.571}, "of_which_Kumagai_Oba_correction_eV": 0, "nearest_atoms": ["S -0.11 0.11 -0.99", "Sn 0.78 -0.78 1.21", "Ge -1.88 1.90 1.07", "Ge -2.11 -0.85 -1.78", "Ge 0.84 2.12 -1.78", "Ge 2.27 -2.26 -0.30", "Ge 2.20 0.82 2.69", "Ge -0.82 -2.21 2.69", "Ge -0.65 -2.24 -3.15", "Ge 2.25 0.66 -3.15"], "next_state_found": {"method": "HSE06, with r²SCAN's change to the finer mesh in its energy", "higher_by_eV": {"HSE06": 0.09}, "net_spin_μB": 0, "structure": "One S lies on a 4-fold site of Ge, with 3 Ge at 2.51 to 2.52 Å and 1 Sn at 2.61 Å. One Sn lies on a 4-fold site of Ge, with 3 Ge at 2.60 Å and 1 S at 2.61 Å. Those two atoms are 2.61 Å apart."}}, {"method": "HSE06, with r²SCAN's change to the finer mesh in its energy", "charge": -1, "stable_for_fermi_levels_eV": null, "net_spin_μB": 1, "structure": "One S lies between the sites, with 3 Ge at 2.30 to 2.70 Å. One Sn lies 0.54 Å from a 4-fold site of Ge, with 4 Ge at 2.63 to 3.29 Å and 1 S at 3.32 Å. A 4-fold site of Ge is empty, 1.39 Å from the S and 1.94 Å from the Sn. Those two atoms are 3.32 Å apart. Its largest moments, in μB, are 0.27 on Ge and 0.12 on S.", "energy_eV": {"HSE06": 1663.624}, "of_which_Kumagai_Oba_correction_eV": 0.058}, {"method": "HSE06, with r²SCAN's change to the finer mesh in its energy", "charge": -2, "stable_for_fermi_levels_eV": null, "net_spin_μB": 0, "structure": "One S lies between the sites, with 5 Ge at 2.26 to 2.90 Å. One Sn lies 0.62 Å from a 4-fold site of Ge, with 4 Ge at 2.66 to 3.11 Å and 1 S at 3.37 Å. A 4-fold site of Ge is empty, 1.59 Å from the S and 1.84 Å from the Sn. Those two atoms are 3.37 Å apart.", "energy_eV": {"HSE06": 1664.466}, "of_which_Kumagai_Oba_correction_eV": 0.243}], "search": {"charges_tried": [-4, -3, -2, -1, 0, 1, 2, 3, 4], "r2SCAN_relaxations_in_the_small_cell": 461, "r2SCAN_relaxations_in_the_main_cell": 41, "HSE06_relaxations": 11}, "host_crystal": {"lattice": "relaxed in r²SCAN", "primitive_cell_Å": ["0.0000 2.8377 -2.8377", "-2.8373 -2.8377 0.0000", "0.0000 2.8377 2.8377"], "atoms_Å": ["Ge -2.1280 0.7094 -2.1283", "Ge -0.7093 2.1283 2.1283"], "static_permittivity_in_r2SCAN_xx_yy_zz": [17.6, 17.6, 17.6], "supercells": {"small": {"atoms": 64, "nearest_image_Å": 11.3}, "main": {"atoms": 216, "nearest_image_Å": 17.0, "matrix": [[3, 6, 3], [3, 0, 3], [3, 0, -3]], "k_point": [0.23, -0.23, -0.25]}, "large": {"atoms": 440, "nearest_image_Å": 23.7}}}, "run_times": ["search of many r²SCAN relaxations, four at a time, in the small cell, 12 runs (64 atoms): 608 to 2,838 s each on 16 vCPUs (AMD EPYC).", "r²SCAN relaxation, in the main cell: 79 s on 32 vCPUs (AMD EPYC).", "r²SCAN relaxation, in the main cell, 44 runs: 6 to 22 s each on one H100.", "HSE06 band edges, in the primitive cell (2 atoms): 10 s on 32 vCPUs (AMD EPYC).", "r²SCAN band edges, in the primitive cell, 2 runs (2 atoms): 6 to 20 s each on 32 vCPUs (AMD EPYC).", "HSE06 relaxation, in the main cell, 12 runs: 16 to 55 s each on one H100.", "r²SCAN single point, in the main cell on 2×2×2 k-points: 239 s on 32 vCPUs (AMD EPYC).", "r²SCAN single point, in the main cell on 2×2×2 k-points, 22 runs: 10 to 22 s each on one H100.", "r²SCAN single point, in the main cell, 7 runs: 5 to 7 s each on one H100.", "r²SCAN relaxation, in the large cell, 5 runs: 14 to 44 s each on one H100."]}